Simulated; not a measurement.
{"formula": "UTe4Br5", "space_group": "P-1", "property": "electric field gradients and quadrupole couplings", "method": {"name": "r²SCAN+rVV10", "program": "dft", "known_error": "In our tests on 74 crystals, none a known magnet or with a U, 83 quadrupole couplings lay typically 10% from the measured ones, but small ones can be far off, and in four salts with nearly degenerate d orbitals Fe's Mössbauer splittings were mostly 1.6 to 3 times too large."}, "notes": ["The gradients are for atoms at rest. Vzz is the tensor's principal value of largest size. A coupling is the size of eQVzz/h, for the isotope's tabulated quadrupole moment Q (Stone, IAEA, INDC(NDS)-0833, 2021). A site's number counts its element's sites in the structure's order.", "Spin–orbit coupling is left out, which can move the gradients at and beside U and Te. In our tests it moved some heavy elements' by next to nothing, and Bi's in Bi₂Se₃ by over half.", "The gradients are those of the magnetic state, whose order, uneven filling of the orbitals or slight distortion can give a site a gradient or an asymmetry that the structure's symmetry forbids. Where it makes a site's atoms differ, the largest is given. An NQR line leaves out the hyperfine field of that order, which would split it.", "The remaining notes are on the crystal's structure and ground state.", "A partly filled 5f shell has several states in r²SCAN, and a calculation can end in one that is up to 0.1 eV per atom above the lowest, with another gap and another ranking of the magnetic orders.", "The ground state's moments on uranium are the spins alone, without the orbital moments that spin–orbit coupling brings. The real moments on uranium, and their order, may be quite different, or they may vanish.", "r²SCAN puts the filled 5f levels of uranium too high and the empty ones too low, so the real gap may be much wider than r²SCAN's, as it was by 1.5 to 2 eV in our tests of three dioxides.", "With spin–orbit coupling a gap in r²SCAN+rVV10 is usually too narrow, so it needn't be nearer the real one than the gap without.", "r²SCAN+rVV10 can choose the wrong magnetic order, or give one to a crystal that really has none."], "caution": "Some of these results are doubtful; see the notes after them.", "values": {"sites": {"U1": {"Vzz_1e21_V_per_m2": null}, "U2": {"Vzz_1e21_V_per_m2": null}, "Te1": {"Vzz_1e21_V_per_m2": -77.8, "asymmetry": 0.32}, "Te2": {"Vzz_1e21_V_per_m2": -85.4, "asymmetry": 0.35}, "Te3": {"Vzz_1e21_V_per_m2": -30.6, "asymmetry": 0.33}, "Te4": {"Vzz_1e21_V_per_m2": -22.4, "asymmetry": 0.45}, "Te5": {"Vzz_1e21_V_per_m2": -87.7, "asymmetry": 0.27}, "Te6": {"Vzz_1e21_V_per_m2": -87.8, "asymmetry": 0.31}, "Te7": {"Vzz_1e21_V_per_m2": -83.2, "asymmetry": 0.41}, "Te8": {"Vzz_1e21_V_per_m2": -84.6, "asymmetry": 0.2}, "Br1": {"Vzz_1e21_V_per_m2": 10.4, "asymmetry": 0.23, "Vzz_axis": "towards a neighbouring U", "isotope": "79Br", "quadrupole_coupling_size_MHz": 77.8, "highest_NQR_line_MHz": 39.2}, "Br2": {"Vzz_1e21_V_per_m2": 9.67, "asymmetry": 0.47, "Vzz_axis": "at 35° to its shortest bond (to U)", "isotope": "79Br", "quadrupole_coupling_size_MHz": 72.2, "highest_NQR_line_MHz": 37.4}, "Br3": {"Vzz_1e21_V_per_m2": 8.48, "asymmetry": 0.82, "Vzz_axis": "at 12° to its shortest bond (to U)", "isotope": "79Br", "quadrupole_coupling_size_MHz": 63.3, "highest_NQR_line_MHz": 35.0}, "Br4": {"Vzz_1e21_V_per_m2": 6.66, "asymmetry": 0.16, "Vzz_axis": "towards a neighbouring U", "isotope": "79Br", "quadrupole_coupling_size_MHz": 49.7, "highest_NQR_line_MHz": 25.0}, "Br5": {"Vzz_1e21_V_per_m2": 10.7, "asymmetry": 0.79, "Vzz_axis": "at 33° to its shortest bond (to U)", "isotope": "79Br", "quadrupole_coupling_size_MHz": 79.9, "highest_NQR_line_MHz": 43.9}, "Br6": {"Vzz_1e21_V_per_m2": -8.78, "asymmetry": 0.79, "Vzz_axis": "along a", "isotope": "79Br", "quadrupole_coupling_size_MHz": 65.5, "highest_NQR_line_MHz": 36.0}, "Br7": {"Vzz_1e21_V_per_m2": 10.7, "asymmetry": 0.82, "Vzz_axis": "at 34° to its shortest bond (to U)", "isotope": "79Br", "quadrupole_coupling_size_MHz": 79.9, "highest_NQR_line_MHz": 44.2}, "Br8": {"Vzz_1e21_V_per_m2": 7.26, "asymmetry": 0.48, "Vzz_axis": "at 16° to its shortest bond (to U)", "isotope": "79Br", "quadrupole_coupling_size_MHz": 54.2, "highest_NQR_line_MHz": 28.1}, "Br9": {"Vzz_1e21_V_per_m2": -8.7, "asymmetry": 0.78, "Vzz_axis": "at 80° to its shortest bond (to U)", "isotope": "79Br", "quadrupole_coupling_size_MHz": 64.9, "highest_NQR_line_MHz": 35.6}, "Br10": {"Vzz_1e21_V_per_m2": 6.76, "asymmetry": 0.34, "Vzz_axis": "towards a neighbouring U", "isotope": "79Br", "quadrupole_coupling_size_MHz": 50.4, "highest_NQR_line_MHz": 25.7}}}, "structure": {"cell": {"a": 9.045, "b": 12.022, "c": 13.679, "alpha": 81.3, "beta": 75.89, "gamma": 78.96}, "sites": [["U", "2i", 0.0787, 0.283, 0.2608], ["U", "2i", 0.3748, 0.8057, 0.8042], ["Te", "2i", 0.0037, 0.7907, 0.1358], ["Te", "2i", 0.0023, 0.8511, 0.3132], ["Te", "2i", 0.2308, 0.3549, 0.7993], ["Te", "2i", 0.2283, 0.6746, 0.3857], ["Te", "2i", 0.3421, 0.3222, 0.5903], ["Te", "2i", 0.3815, 0.6057, 0.1967], ["Te", "2i", 0.4099, 0.8349, 0.3922], ["Te", "2i", 0.4626, 0.217, 0.8801], ["Br", "2i", -0.0052, 0.4875, 0.3602], ["Br", "2i", 0.0333, 0.8588, 0.8503], ["Br", "2i", 0.0394, 0.1332, 0.4322], ["Br", "2i", 0.1275, 0.4205, 0.0852], ["Br", "2i", 0.2633, 0.6693, 0.6846], ["Br", "2i", 0.291, 0.937, 0.9702], ["Br", "2i", 0.3408, 0.1144, 0.182], ["Br", "2i", 0.3595, 0.9739, 0.6453], ["Br", "2i", 0.3563, 0.3222, 0.3249], ["Br", "2i", 0.3764, 0.617, 0.9381]], "relaxed_in": "r²SCAN+rVV10", "starting_structure": "a measured one from the Crystallography Open Database"}, "ground_state": {"method": "r²SCAN+rVV10", "program": "dft", "energy_above_hull_meV_per_atom": 0, "magnetic_order": "antiferromagnetic", "kind_of_order_is_decided_in_this_method": false}, "notes_on_the_results": {"notes": ["In 10²¹ V/m², Vzz comes out as −5.03 (asymmetry 0.57) at U1 and −5.78 (asymmetry 0.43) at U2. That isn't given as a value, since the f shell may be partly filled, and this calculation can't be relied on for which of its orbitals are filled.", "By Löwdin's projections, Br1's p orbital along the axis of Vzz holds 1.72 electrons, and the two across it 1.84 each on average; Br5's p orbital along the axis of Vzz holds 1.68 electrons, and the two across it 1.82 each on average; Br7's p orbital along the axis of Vzz holds 1.68 electrons, and the two across it 1.81 each on average. These counts move charge from anions to cations, so they compare only between sites with like neighbours, and to about 0.03 electron. In our tests an imbalance of under 0.2 electron followed the gradient poorly.", "Where the asymmetry is near 1, Vzz's sign and axis say little.", "The remaining notes are on the crystal's structure and ground state.", "The magnetic order is undecided, since the lowest states are too close to rank with confidence.", "The gap depends on the order: in r²SCAN+rVV10 and on the same k-points, another state, with a net moment of 2.0 μB per formula unit, has a gap that is 0.05 eV narrower.", "The ground state's band edges weren't searched for again with spin–orbit coupling, so its gap with that may be too wide."]}, "run_times": {"this_property": ["r²SCAN+rVV10 single point with electric field gradients (40 atoms, 32 k-points, spin-polarised): 19 min on 16 vCPUs (AMD EPYC).", "r²SCAN+rVV10 single point (40 atoms, 32 k-points, spin-polarised): 22 min on 16 vCPUs (AMD EPYC).", "Together these used 11 vCPU-hours."]}}